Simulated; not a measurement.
{"material": "amorphous Hf₆₁Zr₂₁La₁₈ oxide", "nominal_atomic_percent": {"Hf": 20.96, "La": 6.19, "O": 65.64, "Zr": 7.22}, "how_its_cells_were_made": "The learned potential PET-MAD-S 1.6 cooled 6 melts of about 99 atoms (starting temperature 4300 to 4500 K) at 94 to 99 K/ps, with its pressure corrected to DFT's, to 45% of their starting temperature, and then to 300 K in a few ps. VASP, in r²SCAN+rVV10 without spin, then relaxed each glass's atoms and volume at 0 K. Springs kept the hot anions from pairing. So fast a quench leaves more disorder than a real glass has, and the composition may really crystallise or unmix.", "cell": "Number 1 of 6. One cell's values scatter about the glass's.", "atoms_in_the_cell": {"Hf": 21, "La": 6, "O": 65, "Zr": 7}, "structure": {"method": "A learned potential's quench, last relaxed in r²SCAN+rVV10 by our DFT code.", "cubic_cell_side_angstrom": 10.879, "positions_angstrom": {"Hf": [[9.34, 6.92, 6.49], [2.95, 9.15, 5.51], [0.05, 9.72, 6.87], [3.8, 5.12, 5.32], [7.02, 5.83, 4.47], [9.22, 1.7, 8.75], [2.26, 3.33, 2.67], [9.55, 3.66, 5.75], [2.71, 10.74, 2.22], [5.93, 0.09, 1.29], [7.64, 6.89, 1.46], [4.7, 8.28, 10.45], [4.59, 5.01, 8.58], [2.08, 10.56, 9.42], [7.96, 9.12, 3.97], [0.84, 4.21, 9.69], [5.33, 0.35, 5.14], [6.65, 3.15, 10.45], [3.39, 2.53, 10.55], [8.55, 5.52, 9.45], [6.54, 2.92, 6.92]], "La": [[8.4, 9.19, 9.15], [2.42, 2.15, 6.72], [4.03, 7.26, 2.63], [9.26, 3.68, 1.71], [0.69, 7.4, 0.29], [9.74, 10.5, 1.15]], "O": [[8.05, 5.41, 2.76], [10.3, 1.66, 1.87], [7.53, 4.4, 5.78], [9.85, 5.18, 7.69], [0.17, 2.54, 8.88], [10.29, 5.21, 10.76], [0.97, 9.76, 2.09], [6.82, 2.52, 1.6], [3.05, 7.5, 0.42], [4.83, 4.03, 10.37], [4.91, 9.06, 5.85], [6.65, 7.6, 3.25], [2.76, 5.22, 3.25], [5.37, 4.93, 3.64], [8.78, 7.35, 10.65], [5.78, 7.24, 0.88], [4.61, 3.82, 6.88], [0.51, 9.52, 10.16], [5.27, 1.41, 10.69], [7.08, 10.42, 5.03], [3.83, 9.64, 9.17], [3.93, 2.79, 1.69], [9.1, 2.7, 4.07], [7.41, 5.13, 0.24], [1.72, 3.55, 0.53], [7.86, 6.99, 8.04], [8.55, 2.46, 7.0], [6.15, 2.26, 4.89], [5.46, 6.21, 5.83], [3.1, 9.23, 3.5], [6.87, 1.85, 8.81], [3.54, 3.14, 4.38], [0.47, 7.29, 5.52], [2.97, 7.04, 4.96], [2.4, 0.71, 0.31], [0.99, 10.05, 5.07], [5.41, 1.14, 6.99], [10.34, 8.05, 7.86], [9.48, 10.78, 7.73], [6.23, 9.83, 10.43], [4.32, 9.75, 1.25], [8.66, 3.35, 9.96], [6.47, 9.56, 7.92], [0.91, 7.13, 2.73], [9.29, 8.13, 2.52], [7.46, 10.1, 2.12], [8.68, 0.49, 10.25], [0.4, 4.01, 3.17], [1.32, 6.16, 9.18], [9.68, 10.51, 3.59], [5.22, 7.01, 8.9], [1.97, 8.67, 7.27], [0.24, 2.31, 5.68], [3.46, 1.3, 8.86], [6.63, 4.44, 8.53], [1.26, 0.26, 7.73], [9.71, 5.55, 4.94], [1.79, 1.41, 3.2], [3.34, 0.26, 5.6], [4.9, 0.71, 3.05], [1.72, 4.85, 5.92], [9.54, 8.85, 5.39], [7.58, 7.5, 5.58], [2.75, 3.83, 8.95], [3.44, 6.1, 7.34]], "Zr": [[6.02, 7.78, 7.05], [10.63, 1.38, 3.87], [1.58, 6.66, 7.27], [5.37, 0.27, 8.84], [0.1, 8.75, 3.73], [0.93, 5.74, 4.18], [5.4, 2.91, 3.16]]}}, "density": {"method": "The volume that VASP's r²SCAN+rVV10 gave after the learned potential's quench.", "known_error": "It was 4% from the measured density (root mean square) in 45 oxide glasses and dense films.", "g_per_cm3": 8.07}, "thermal_conductivity": {"method": "Calculated by the harmonic theory of Allen and Feldman, in r²SCAN+rVV10 without spin, by our plane-wave PAW DFT code. That relaxed the cell's atoms again at its volume, to 0.003 eV/Å, and found its force constants by perturbation theory, at 500 eV and Γ. They were interpolated to 4×4×4 wavevectors, with the long-ranged forces of the Born charges. A mode's diffusivity sums its couplings to the others by the heat flux, and we gave that sum's delta function a Gaussian's standard deviation of 1.1 meV, which is four spacings of the lower half of the modes. The modes have Bose–Einstein statistics, and the structure is frozen at every temperature. Anharmonicity, the long free paths of sound waves, any electrons' heat and a film's interfaces are left out.", "known_error": "It usually reads low, and it failed its check on films. For about 55 bulk oxide glasses at room temperature, it gave a median 0.8 of the measured value, and 0.65 to 1.1 for eight in ten. About a quarter of those were measured as diffusivities, which we multiplied by our own heat capacities. For 19 oxide and nitride films the median was 0.8 too, but that range was 0.5 to 1.6, and it predicted the changes between one laboratory's films no better than assuming none. In–Zn and In–Ga–Zn oxides read 0.45 to 0.75, and no oxide of Hf or Zr could be checked. Other temperatures are nearly unchecked, and the cold values can be much lower still, as Si₃N₄'s was at 100 K.", "at_300_k_w_per_m_k": 0.796, "along_x_y_and_z_at_300_k_w_per_m_k": [0.754, 0.807, 0.826], "by_temperature_w_per_m_k": {"100 K": 0.398, "150 K": 0.549, "200 K": 0.661, "250 K": 0.74, "300 K": 0.796, "400 K": 0.864, "500 K": 0.901, "600 K": 0.922}}, "dielectric_response": {"method": "Perturbation theory in r²SCAN+rVV10 by our DFT code, on a shifted 2×2×2 mesh, with the ions' part from the harmonic modes at Γ. One soft mode can dominate that part in a cell.", "known_error": "These weren't themselves checked against measurements. In 356 oxide cells both constants were a median 2% above those of a method in VASP, whose static constant erred by about 25% against measured oxides. That one was 1.6 to 1.8 times too high for five of nine films with much La or Zr, and only 0.4 to 0.6 of the four highest measured constants, those of Nb₂O₅, SrTa₂O₆, LaLuO₃ and a bismuth borate.", "electronic_dielectric_constant": 4.42, "static_dielectric_constant": 21.3, "mean_born_charges_e": {"Hf": 4.95, "La": 4.32, "O": -2.54, "Zr": 5.04}}, "run_times": ["r²SCAN+rVV10 relaxation, perturbation theory with a field and Allen–Feldman sums in our DFT code (99 atoms): 770 s on 16 vCPUs (AMD EPYC)."]}